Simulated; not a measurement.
{"material": "amorphous Ti₈₈Si₁₂ oxide", "nominal_atomic_percent": {"O": 66.67, "Si": 4.0, "Ti": 29.33}, "how_its_cells_were_made": "The learned potential PET-MAD-S 1.6 cooled 6 melts of about 99 atoms (starting temperature 2900 to 3300 K) at 63 to 72 K/ps, with its pressure corrected to DFT's, to 45% of their starting temperature, and then to 300 K in a few ps. VASP, in r²SCAN+rVV10 without spin, then relaxed each glass's atoms and volume at 0 K. Springs kept the hot anions from pairing. So fast a quench leaves more disorder than a real glass has, and the composition may really crystallise or unmix.", "cell": "Number 5 of 6. One cell's values scatter about the glass's.", "atoms_in_the_cell": {"O": 66, "Si": 4, "Ti": 29}, "structure": {"method": "A learned potential's quench, last relaxed in r²SCAN+rVV10 by our DFT code.", "cubic_cell_side_angstrom": 10.507, "positions_angstrom": {"O": [[8.93, 4.8, 0.41], [9.9, 0.06, 0.65], [6.9, 0.37, 0.95], [1.6, 7.53, 7.58], [3.68, 8.61, 4.01], [5.34, 2.41, 0.6], [9.51, 2.47, 1.16], [3.94, 8.73, 6.9], [8.32, 2.47, 3.59], [1.26, 9.23, 1.98], [3.36, 7.7, 1.54], [3.3, 0.43, 7.62], [3.35, 5.86, 5.45], [5.75, 7.86, 8.76], [3.92, 0.27, 2.12], [2.84, 8.73, 9.64], [3.52, 2.91, 2.89], [8.13, 9.21, 9.56], [0.21, 6.77, 1.53], [1.06, 0.02, 8.79], [4.47, 5.17, 2.92], [7.89, 6.31, 9.11], [3.31, 1.09, 10.16], [8.01, 6.83, 4.22], [2.05, 5.42, 2.7], [7.39, 10.47, 4.55], [9.89, 2.79, 6.09], [0.0, 5.48, 6.54], [3.79, 6.13, 8.49], [9.12, 1.45, 9.14], [5.63, 0.44, 8.93], [2.78, 0.95, 4.44], [2.12, 4.6, 7.54], [1.47, 3.86, 4.59], [7.26, 2.16, 6.42], [9.36, 8.72, 5.13], [1.49, 1.38, 2.17], [5.23, 9.12, 0.47], [2.23, 6.36, 10.44], [1.82, 2.2, 6.98], [6.27, 4.03, 4.26], [5.69, 5.14, 6.74], [5.11, 0.86, 5.94], [0.05, 8.23, 10.0], [7.89, 7.16, 0.87], [3.85, 3.38, 5.69], [0.41, 6.81, 4.24], [6.21, 8.68, 2.73], [6.91, 4.31, 1.74], [5.71, 1.77, 3.29], [5.76, 7.26, 5.17], [3.7, 4.25, 0.4], [10.38, 0.32, 4.17], [8.21, 5.25, 6.09], [5.22, 6.36, 0.53], [6.1, 4.37, 9.6], [9.9, 4.76, 3.01], [6.81, 9.3, 6.95], [10.46, 5.71, 9.14], [4.1, 3.12, 8.56], [0.96, 2.84, 9.59], [1.18, 9.66, 6.18], [8.93, 7.42, 7.2], [9.42, 0.24, 6.82], [8.65, 9.24, 2.44], [8.83, 3.7, 8.35]], "Si": [[0.5, 5.92, 2.91], [10.22, 10.05, 5.58], [2.94, 1.37, 2.88], [4.8, 3.48, 9.99]], "Ti": [[2.21, 1.6, 8.87], [8.79, 1.99, 7.24], [9.46, 6.78, 5.4], [5.45, 3.38, 2.62], [6.66, 5.54, 5.2], [1.77, 6.06, 8.56], [9.51, 6.67, 0.1], [5.23, 10.19, 7.29], [0.2, 0.11, 2.36], [9.78, 10.23, 9.5], [7.51, 8.17, 8.17], [2.15, 9.29, 7.67], [3.49, 5.73, 1.41], [1.62, 8.15, 0.52], [7.0, 1.71, 4.61], [5.09, 0.54, 0.11], [4.09, 4.66, 7.32], [4.4, 8.99, 2.41], [4.39, 7.56, 9.81], [7.76, 8.8, 3.93], [9.75, 3.1, 9.97], [8.7, 3.63, 2.26], [7.25, 9.21, 1.08], [6.95, 5.51, 0.24], [4.06, 7.58, 5.44], [3.35, 1.61, 6.0], [9.03, 5.46, 7.83], [0.87, 3.77, 6.26], [3.13, 4.48, 4.2]]}}, "density": {"method": "The volume that VASP's r²SCAN+rVV10 gave after the learned potential's quench.", "known_error": "It was 4% from the measured density (root mean square) in 45 oxide glasses and dense films.", "g_per_cm3": 3.66}, "thermal_conductivity": {"method": "Calculated by the harmonic theory of Allen and Feldman, in r²SCAN+rVV10 without spin, by our plane-wave PAW DFT code. That relaxed the cell's atoms again at its volume, to 0.003 eV/Å, and found its force constants by perturbation theory, at 500 eV and Γ. They were interpolated to 4×4×4 wavevectors, with the long-ranged forces of the Born charges. A mode's diffusivity sums its couplings to the others by the heat flux, and we gave that sum's delta function a Gaussian's standard deviation of 1.3 meV, which is four spacings of the lower half of the modes. The modes have Bose–Einstein statistics, and the structure is frozen at every temperature. Anharmonicity, the long free paths of sound waves, any electrons' heat and a film's interfaces are left out.", "known_error": "It usually reads low, and it failed its check on films. For about 55 bulk oxide glasses at room temperature, it gave a median 0.8 of the measured value, and 0.65 to 1.1 for eight in ten. About a quarter of those were measured as diffusivities, which we multiplied by our own heat capacities. For 19 oxide and nitride films the median was 0.8 too, but that range was 0.5 to 1.6, and it predicted the changes between one laboratory's films no better than assuming none. In–Zn and In–Ga–Zn oxides read 0.45 to 0.75, and no oxide of Hf or Zr could be checked. Other temperatures are nearly unchecked, and the cold values can be much lower still, as Si₃N₄'s was at 100 K.", "at_300_k_w_per_m_k": 1.1, "along_x_y_and_z_at_300_k_w_per_m_k": [1.13, 1.05, 1.11], "by_temperature_w_per_m_k": {"100 K": 0.495, "150 K": 0.721, "200 K": 0.886, "250 K": 1.01, "300 K": 1.1, "400 K": 1.21, "500 K": 1.27, "600 K": 1.32}}, "dielectric_response": {"method": "Perturbation theory in r²SCAN+rVV10 by our DFT code, on a shifted 2×2×2 mesh, with the ions' part from the harmonic modes at Γ. One soft mode can dominate that part in a cell.", "known_error": "These weren't themselves checked against measurements. In 356 oxide cells both constants were a median 2% above those of a method in VASP, whose static constant erred by about 25% against measured oxides. That one was 1.6 to 1.8 times too high for five of nine films with much La or Zr, and only 0.4 to 0.6 of the four highest measured constants, those of Nb₂O₅, SrTa₂O₆, LaLuO₃ and a bismuth borate.", "electronic_dielectric_constant": 4.95, "static_dielectric_constant": 24.7, "mean_born_charges_e": {"O": -2.5, "Si": 4.19, "Ti": 5.1}}, "run_times": ["r²SCAN+rVV10 relaxation, perturbation theory with a field and Allen–Feldman sums in our DFT code (99 atoms): 547 s on 16 vCPUs (AMD EPYC)."]}